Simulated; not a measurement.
{"formula": "WSe2", "space_group": "P6_3/mmc", "property": "point defect", "of": {"defect": "interstitial As"}, "method": {"name": "HSE06 supercell at one k-point, with the atoms relaxed from where r²SCAN+rVV10 left them after a search in PBEsol, and corrected for its size, with r²SCAN+rVV10's changes of energy in a larger supercell of 114 atoms", "program": "VASP 6.6.1, with our DFT code for the band gap and the permittivities, and pydefect 0.10.1 for the correction", "known_error": "This sort of defect wasn't checked systematically, but donors' levels deeper than 0.1 eV were 0.3 eV from measured ones on average, and anion vacancies' 0.5 eV; those tests had no larger supercell and no relaxation in the hybrid. This method failed a later check on impurities of many sorts, though it would have passed without the cases in Ge. It missed 11 of 52 measured levels, and we allowed at most a fifth. With each missed one put at a band edge, it was off by 17% of the gap on average, and a guess of mid-gap by 24%. That leaves out 54 more, which it hadn't settled or hadn't been run for. Of the 33 in hosts other than Ge it missed 2, and was off by 9%, against that guess's 24%."}, "notes": ["Charges from +3 to −3 were calculated, in a supercell of 54 atoms whose images lie 9.9 Å apart. There, at one mean-value k-point, away from Γ, VASP relaxed 30 defect structures with PBEsol, and then, with r²SCAN+rVV10, the best at each charge that the defect held. A relaxation stops, often at its first step in the second functional, once it is predicted to gain under 4 meV more in the first or 8 meV in the second, and that gain is counted. One that runs out of steps may have up to 50 meV left. The size correction (after Kumagai and Oba) uses a static permittivity of 6.4 to 14.6 by axis.", "Each charge's spin was chosen at a k-point that splits degenerate levels, and in PBEsol unless another came close there, so a higher one may be the true one. Only its likeliest places were calculated, so a lower one may have been missed. Only the nearest neighbours are listed, so longer bonds may be left out.", "The remaining notes are on the crystal's structure and ground state.", "The gap in r²SCAN+rVV10 is typically 20 to 30% too narrow, by our tests."], "caution": "Some of these results are doubtful; see the notes after them.", "structure": {"cell": {"a": 3.3, "c": 13.149}, "sites": [["W", "2c", "1/3", "2/3", 0.25], ["Se", "4f", "1/3", "2/3", 0.6233]], "relaxed_in": "r²SCAN+rVV10", "starting_structure": "a measured one from the Crystallography Open Database"}, "values": {"host_band_gap_eV": 1.52, "stable_charges": [2, 0, -1], "transition_levels": [{"charges": "+2/0", "above_valence_band_eV": 0.11, "below_conduction_band_eV": 1.41}, {"charges": "0/-1", "above_valence_band_eV": 0.5, "below_conduction_band_eV": 1.02}], "capture_of_a_carrier": {"charge_before": 0, "captures": "electron", "zero_phonon_line_eV": 1.02, "relaxation_energy_eV": 0.03, "mean_phonon_energy_meV": null, "huang_rhys_factor": null, "classical_barrier_to_nonradiative_capture_eV": null, "emission_peak_if_radiative_eV": 0.99, "emission_width_at_300_K_eV": 0.09}}, "ground_state": {"method": "r²SCAN+rVV10", "program": "our DFT code", "energy_above_hull_meV_per_atom": 0, "magnetic_order": "none"}, "notes_on_the_results": {"notes": ["VASP then relaxed the perfect cell and seven of the defect's structures in HSE06, on the same lattice but without dispersion forces. The perfect cell's atoms moved by up to 0.02 Å, which gained 0.13 eV, and the defect's structures were given the same moves beforehand. The valence-band top is the perfect cell's highest level, moved by r²SCAN's step from its k-point to the true top. The gap of 1.52 eV is HSE06's by our DFT code on r²SCAN's structure, plus the 0.02 eV by which relaxing widened it at the cell's k-point. These values leave out spin–orbit coupling, which narrows the ground state's gap by 0.08 eV.", "With r²SCAN+rVV10, VASP also relaxed the states that are stable or nearly so in a larger supercell, of 114 atoms whose images lie 14.4 Å apart, and corrected them likewise. That changed their energies by +0.38 eV at +3, +0.20 eV at +2, +0.10 eV at +1, −0.04 eV at 0 and −0.03 eV at −1. HSE06 wasn't run in that cell, and its energies at those charges are given the same changes. A still larger cell might move a level by up to as much again, either way.", "As the Fermi level rises through the gap, the defect's charge goes from +2 to 0, then −1. (+2/0) lies 0.11 eV above the valence-band top and 1.41 eV below the conduction-band bottom. It takes more than one electron at once (negative U), and there the charge +1 lies 0.22 eV higher. (0/−1) lies 0.50 eV above the valence-band top and 1.02 eV below the conduction-band bottom.", "Counting from the valence-band top, the study from r²SCAN+rVV10's energies, in HSE06's gap of 1.50 eV on r²SCAN's structure, has (+2/0) at 0.24 eV; (0/−1) at 0.33 eV.", "At a charge of −1, it has 1 Se at 2.17 Å and 3 W at 2.41 to 2.47 Å, and one Se atom has moved 1.5 Å away from it. At a charge of 0, with one unpaired electron and 63% of the atoms' spin on one Se and one W, it has 1 Se at 2.17 Å and 3 W at 2.41 to 2.46 Å, and one Se atom has moved 1.4 Å away from it. At a charge of +2, with one unpaired electron and 70% of the atoms' spin on one As and two W, it has 6 Se at 2.56 to 2.75 Å.", "The defect's own relaxation in HSE06 gained 0.02 eV at +3, 0.01 eV at +2, 0.01 eV at +1, 0.02 eV at 0, 0.02 eV at −1, 0.01 eV at −2 and 0.02 eV at −3.", "At a charge of 0 the defect can capture an electron from the conduction-band bottom, which frees 1.02 eV. The atoms then move, by 3.1 amu^½ Å in mass-weighted distance, and give 0.03 eV to phonons, so the emission peaks at 0.99 eV. They relax too little within the cell for the phonons' energy to be told from noise, but by a classical estimate the band is 0.09 eV wide at half its height at 300 K. As it came, that energy is 32 meV, for a Huang–Rhys factor of 0.8, which is only for information. The two states' parabolas cross 9.4 eV up, which is the classical barrier to capture without light. Any error in HSE06's gap passes into these energies. With so little relaxation the barrier can't be told from noise either. In our one test, HSE06 put the emission of C in GaN 0.6 eV too low.", "At a charge of −1 at least one starting structure didn't settle, or rearranged the whole cell, and is left out. That near the valence-band top, and at so high a charge, (+2/0) may not lie in the gap at all, given the error of the correction for the cell's size.", "The functionals r²SCAN+rVV10, HSE06 and DD-RSH-CAM agree that this defect can turn positive (a donor level) or negative (an acceptor level), and that it is stable at a charge of +2, 0 and −1. A level counts here however deep it is, and needn't dope the crystal. Further charges may be stable in r²SCAN+rVV10. Of the levels that can be compared, (0/−1) differs most: r²SCAN+rVV10, HSE06 and DD-RSH-CAM put it 22%, 33% and 34% of the way up their gaps, and differ by 12% of the gap. These results aren't independent: each hybrid starts from r²SCAN+rVV10's structures and spins and tries no other charge, and r²SCAN+rVV10 takes HSE06's band edges.", "Across a series of dopants between the atoms in this crystal, r²SCAN+rVV10, HSE06 and DD-RSH-CAM mostly agree on the trend of the levels that all three give as values. Among 8 dopants, 18 pairs of those levels have the same charges and lie at least 5% of the gap apart in some functional, and all three put 17 of these pairs in the same order. That leaves out any level that one of them doesn't settle, on which they may agree less. On whether a dopant can turn positive, negative, both or neither anywhere in the gap, they agree for 10 of the 11 whose stable charges all three give."]}, "run_times": {"this_property": ["Our DFT code, r²SCAN single point, 2 runs (6 atoms): 4 s (363 k-points) and 6 s (98 k-points) on 4 vCPUs.", "Our DFT code, r²SCAN single point with band energies, 3 runs (6 atoms): from 4 s (98 k-points, bands at 27 k-points) to 15 s (243 k-points, bands at 4 k-points) on 4 vCPUs, summing to 28 s.", "Our DFT code, HSE06 single point with band energies (6 atoms, 128 k-points, bands at 3 k-points): 21 s on 16 vCPUs (AMD EPYC).", "Our DFT code, r²SCAN DFPT Γ-point phonons, permittivity and Born charges with their ground state (6 atoms, 128 k-points, further k-points of its own for the field's response): 44 s on 4 vCPUs (AMD EPYC 9R45).", "pydefect, finite-size charge corrections, 46 runs: 2 to 3 s each on 4 vCPUs, summing to 2.1 min.", "Its runs, timed or not, include those on the perfect crystal, and the semilocal search for the defect's structures."]}}